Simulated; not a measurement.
{"formula": "ZnSe", "space_group": "R3m", "property": "Seebeck coefficient against doping and temperature", "of": {"carriers": "holes"}, "method": {"name": "Boltzmann equation at a constant relaxation time, on HSE06's bands with spin–orbit coupling, as our own script fitted them to its levels and r²SCAN's", "program": "The DFT code and BoltzTraP2 26.3.1", "known_error": "In our only tests with gaps over 1 eV in r²SCAN, on three oxides and TiCoSb, whose gaps reach 2.2 eV, it fell short of all 14 measured coefficients, typically by a third. Our checks add no k-points between the lines that a note describes, so a value can occasionally be off by several times what they show, above all where many bands cross near an edge, as in a supercell."}, "notes": ["Each mass is that of one parabolic band with as many holes and the same conductivity or Seebeck coefficient.", "The values without an axis are for grains of all orientations side by side.", "While one sign of carrier conducts, the coefficient depends on how the relaxation time changes with energy, and not on its length. The second set of values has scattering in proportion to the density of states, which in doped crystals missed measurements by more, nearly always falling short, and sometimes had the wrong sign.", "Doping only moves the Fermi level in the static crystal's bands, which is crude at 10²¹ per cm³. Phonon drag and polarons are left out, and whether the crystal can be so doped or so heated isn't calculated.", "The remaining notes are on the crystal's structure and ground state.", "The gap in r²SCAN is typically 20 to 30% too narrow, by our tests."], "caution": "Some of these results are doubtful; see the notes after them.", "values": {"net_doping_per_cm3": [1e+18, 1e+19, 1e+20, 1e+21], "seebeck_coefficient_microvolt_per_K": {"300 K": [491, 299, 132, 35], "600 K": [594, 396, 208, 73], "900 K": [653, 455, 262, 110]}, "seebeck_coefficient_with_scattering_by_density_of_states_microvolt_per_K": {"300 K": [402, 218, 89, 9], "600 K": [523, 328, 152, 28], "900 K": [584, 386, 198, 51]}, "seebeck_coefficient_by_axis_microvolt_per_K": {"a": {"300 K": [481, 291, 130, 36], "600 K": [590, 393, 207, 75], "900 K": [652, 455, 263, 113]}, "c": {"300 K": [517, 320, 137, 33], "600 K": [601, 403, 210, 69], "900 K": [653, 455, 261, 103]}}, "conductivity_over_relaxation_time_1e18_per_ohm_m_s": {"300 K": [0.036, 0.35, 3.4, 28], "600 K": [0.033, 0.33, 3.3, 27], "900 K": [0.031, 0.31, 3.1, 27]}, "conductivity_over_relaxation_time_by_axis_1e18_per_ohm_m_s": {"a": {"300 K": [0.039, 0.38, 3.5, 28], "600 K": [0.035, 0.34, 3.3, 28], "900 K": [0.032, 0.32, 3.1, 28]}, "c": {"300 K": [0.029, 0.3, 3.2, 26], "600 K": [0.031, 0.31, 3.1, 25], "900 K": [0.029, 0.29, 2.9, 24]}}, "fermi_level_below_the_valence_band_top_eV": {"300 K": [-0.07, -0.01, 0.08, 0.31], "600 K": [-0.22, -0.09, 0.04, 0.3], "900 K": [-0.38, -0.2, -0.01, 0.28]}, "conductivity_mass_in_electron_masses": {"300 K": [0.79, 0.8, 0.83, 1.0], "600 K": [0.84, 0.85, 0.86, 1.0], "900 K": [0.9, 0.9, 0.92, 1.1]}, "seebeck_mass_in_electron_masses": {"300 K": [0.98, 1.0, 1.1, 1.2], "600 K": [1.1, 1.1, 1.1, 1.3], "900 K": [1.1, 1.1, 1.2, 1.3]}, "highest_power_factor_over_relaxation_time_1e10_W_per_m_K2_s": {"300 K": 6.0, "600 K": 16, "900 K": 32}, "doping_at_that_power_factor_per_cm3": {"300 K": 1e+20, "600 K": 3e+20, "900 K": 1e+21}, "seebeck_coefficient_at_that_power_factor_microvolt_per_K": {"300 K": 125, "600 K": 137, "900 K": 110}, "gap_of_these_bands_eV": 2.32}, "structure": {"cell": {"a": 4.002, "c": 29.531}, "sites": [["Zn", "3a", 0, 0, 0], ["Zn", "3a", 0, 0, 0.2224], ["Zn", "3a", 0, 0, 0.4446], ["Se", "3a", 0, 0, 0.0833], ["Se", "3a", 0, 0, 0.3054], ["Se", "3a", 0, 0, 0.5279]], "relaxed_in": "r²SCAN", "starting_structure": "a calculated one from the Alexandria database"}, "ground_state": {"method": "r²SCAN", "program": "dft", "energy_above_hull_meV_per_atom": 0, "magnetic_order": "none"}, "notes_on_the_results": {"notes": ["The bands are r²SCAN's, corrected by a fit to HSE06's own levels at 51 k-points. Near the edges the fit misses a point that is left out of it by about 2 meV, on average.", "The bands have a gap of 2.32 eV, against a gap of 1.78 eV in r²SCAN with spin–orbit coupling.", "Within 0.3 eV of their top, the valence bands have maxima at Γ (one valley), at Γ (one valley, 0.03 eV lower) and at the zone-boundary point k = (0, 0, 1.5) (one valley, 0.28 eV lower). Here k is in the reciprocal axes of the conventional cell. Valleys with a barrier of under 15 meV between them count as one. Where two bands cross, the interpolation can make the crossing look like a valley.", "The sums count the calculated bands' states within 1.2 eV of the band edges, with BoltzTraP2's limit on the Fermi function's argument (fd._FD_XMAX) set to 60. For the second set, our script finds the mean squared velocity at each energy in bins of 0.005 meV, on up to eight randomly shifted k-meshes.", "BoltzTraP2 interpolated the bands from 340 k-points that symmetry leaves distinct, and misses further points near the edges by about 1 meV. The crystal's lattice planes lie up to 9.8 Å apart, so each k-point near a band edge was put on a line of 16 across the zone, at right angles to those planes. As a check, the sums were repeated with lines of half as many, and with a Fourier series that is smoother from one line to the next, each time with other random shifts. That changes the given tables of Seebeck coefficients and conductivities by 2% or less, with a coefficient's size taken as at least 86 μV/K and at most 500.", "The highest power factor is sought among the dopings of 10¹⁷ to 10²¹ per cm³ that give the coefficient the carriers' own sign, and leave the Fermi level within 0.5 eV of the gap. At 900 K it is still rising at one of those limits."]}, "run_times": {"this_property": ["r²SCAN+SOC single point with band energies, 2 runs (6 atoms, 100 k-points): 9 s (bands at 48 k-points) and 14 s (bands at 41 k-points) on 16 vCPUs (Intel Xeon).", "r²SCAN+SOC single point with band energies, 3 runs (6 atoms, 100 k-points): from 23 s (bands at 3 k-points) to 34 s (bands at 8 k-points) on 4 vCPUs (Intel Xeon), summing to 91 s.", "Gaussian-process model of a hybrid's correction to the bands, 3 runs: 1 to 2 s each on 4 vCPUs (AMD EPYC), summing to 4 s.", "HSE06+SOC single point with band energies, 2 runs (6 atoms, 32 k-points, light settings): 3.0 min (bands at 24 k-points) and 3.0 min (bands at 19 k-points) on 16 vCPUs (Intel Xeon).", "r²SCAN+SOC single point with band energies, 2 runs (6 atoms, 100 k-points): 27 s (bands at 133 k-points) and 27 s (bands at 132 k-points) on 16 vCPUs (Intel Xeon).", "BoltzTraP2, band interpolation and Boltzmann transport, 3 runs (6 atoms, 18 bands): from 29 s to 31 s (both of those: 340 irreducible k-points) on 4 vCPUs (AMD EPYC), summing to 90 s.", "BoltzTraP2, band interpolation and search for valleys (6 atoms, 18 bands, 81 irreducible k-points): 5 s on 4 vCPUs (AMD EPYC).", "Together these used 2.1 vCPU-hours."]}}